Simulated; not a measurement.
{"formula": "Cu6ZnIn", "space_group": "Pmm2", "property": "electric field gradients and quadrupole couplings", "method": {"name": "r²SCAN", "program": "dft", "known_error": "In our tests on 74 crystals, 83 quadrupole couplings of various elements lay typically 10% from the measured ones, and within 25% four times in five, though small ones can be far off."}, "notes": ["The gradients are for atoms at rest. Vzz is the tensor's principal value of largest size. A coupling is the size of eQVzz/h, for the isotope's tabulated quadrupole moment Q (Stone, IAEA, INDC(NDS)-0833, 2021). A site's number counts its element's sites in the structure's order.", "Spin–orbit coupling is left out, which can move the gradients at and beside In. In our tests it moved some heavy elements' by next to nothing, and Bi's in Bi₂Se₃ by over half."], "caution": "Some of these results are doubtful; see the notes after them.", "values": {"sites": {"Cu1": {"Vzz_1e21_V_per_m2": -0.13, "asymmetry": 0.51, "Vzz_axis": "along a", "isotope": "63Cu", "quadrupole_coupling_size_MHz": 0.684, "highest_NQR_line_MHz": 0.356}, "Cu2": {"Vzz_1e21_V_per_m2": 1.42, "asymmetry": 0.47, "Vzz_axis": "along b (towards a neighbouring In)", "isotope": "63Cu", "quadrupole_coupling_size_MHz": 7.56, "highest_NQR_line_MHz": 3.92}, "Cu3": {"Vzz_1e21_V_per_m2": 1.21, "asymmetry": 0.58, "Vzz_axis": "along its bonds to Cu and Zn", "isotope": "63Cu", "quadrupole_coupling_size_MHz": 6.42, "highest_NQR_line_MHz": 3.38}, "Cu4": {"Vzz_1e21_V_per_m2": 0.5, "asymmetry": 0.18, "Vzz_axis": "at 79° to its shortest bond (to Cu)", "isotope": "63Cu", "quadrupole_coupling_size_MHz": 2.66, "highest_NQR_line_MHz": 1.34}, "Zn": {"Vzz_1e21_V_per_m2": 1.02, "asymmetry": 0.13, "isotope": "67Zn", "quadrupole_coupling_size_MHz": 3.0, "highest_NQR_line_MHz": 0.896}, "In": {"Vzz_1e21_V_per_m2": 1.17, "asymmetry": 0.92, "isotope": "115In", "quadrupole_coupling_size_MHz": 21.9, "highest_NQR_line_MHz": 3.39}}}, "structure": {"cell": {"a": 4.272, "b": 5.356, "c": 4.498}, "sites": [["Cu", "1a", 0, 0, 0], ["Cu", "1d", 0.5, 0.5, 0.3734], ["Cu", "2g", 0, 0.2644, 0.5347], ["Cu", "2h", 0.5, 0.2642, 0.8698], ["Zn", "1b", 0, 0.5, 0.0339], ["In", "1c", 0.5, 0, 0.3701]], "relaxed_in": "r²SCAN", "starting_structure": "a calculated one from the Alexandria database"}, "ground_state": {"method": "r²SCAN", "program": "dft", "energy_above_hull_meV_per_atom": 28, "magnetic_order": "none"}, "notes_on_the_results": {"notes": ["At Cu1, a coarser mesh of k-points changes the gradient by 27%.", "At Cu4, a coarser mesh of k-points changes the gradient by 9%.", "By Löwdin's projections, Cu2's d orbitals hold 9.79 electrons, and dxy + dx²−y² − (dxz + dyz)/2 − dz² is +0.02, with z along the axis of Vzz; Cu3's d orbitals hold 9.80 electrons, and dxy + dx²−y² − (dxz + dyz)/2 − dz² is −0.01, with z along the axis of Vzz; Cu4's d orbitals hold 9.79 electrons, and dxy + dx²−y² − (dxz + dyz)/2 − dz² is +0.01, with z along the axis of Vzz. These counts move charge from anions to cations, so they compare only between sites with like neighbours, and to about 0.03 electron. A positive imbalance makes Vzz more positive, but uneven p orbitals, which aren't counted, often outweigh it.", "At Zn and In, a coarser mesh of k-points may change the gradient by up to a quarter, or by 0.04 × 10²¹ V/m² where it is small.", "Where the asymmetry is near 1, Vzz's sign and axis say little."]}, "run_times": {"this_property": ["r²SCAN single point with electric field gradients, 2 runs (8 atoms): 30 s (1,760 k-points) and 48 s (3,718 k-points) on 16 vCPUs (AMD EPYC).", "r²SCAN single point (8 atoms, 864 k-points): 80 s on 4 vCPUs (AMD EPYC).", "Together these used 26 vCPU-minutes."]}}